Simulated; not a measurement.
{"formula": "Na6Sn2S7", "space_group": "C2/c", "property": "orbital make-up of the electronic states", "method": {"name": "r²SCAN, with Löwdin's projections of the states", "program": "our DFT code", "known_error": "In our tests on 61 crystals, our DFT code and VASP agreed within 0.05 eV on a centre and 1 point on a share nine times in ten, but another choice of orbitals often changes a share by 10 to 60% of itself, and typically moves a centre by 0.1 eV, or by 0.3 for an early metal's d and 0.7 for a metal's p."}, "notes": ["Our DFT code projects the states on free atoms' orbitals, made orthogonal by Löwdin's method, and our own script averages over energy, so counts and shares are approximate.", "A shell's centre is the mean energy of the middle 80% of its filled states, over all its element's atoms, and its marks are the means around their 10% and 90% points. Its count includes its share of the bonds, so a formally empty shell has one too.", "Energies are from the valence-band top, and states are counted down to −17 eV. A shell may have gaps between its marks, so its centre is a mean and needn't be a level. Weight in a distant band can pull a mark far out, and the centre too.", "The shares of the highest filled and the lowest empty state are means over any states that are degenerate with them. Those within 0.3 eV can differ, since a flatter band nearby can outweigh that state.", "These states are calculated without spin–orbit coupling, which would split Sn 5p.", "The remaining notes are on the crystal's structure and ground state.", "The gap in r²SCAN is typically 20 to 30% too narrow, by our tests."], "caution": "Some of these results are doubtful; see the notes after them.", "values": {"filled_shells": {"Sn 5s": {"electrons_per_atom": 1.1, "centre_eV": -7.81, "lower_mark_eV": -12.7, "upper_mark_eV": -5.4}, "Sn 5p": {"electrons_per_atom": 2.0, "centre_eV": null, "lower_mark_eV": null, "upper_mark_eV": -2.0}, "S 3p": {"electrons_per_atom": 5.0, "centre_eV": -1.27, "lower_mark_eV": -3.5, "upper_mark_eV": -0.3}}, "shares_within_0.3_eV_of_the_valence_band_top_percent": {"S 3p": 98, "the rest": 2}, "shares_within_0.3_eV_of_the_conduction_band_bottom_percent": {"S 3p": 34, "Sn 5s": 23, "Sn 5p": 1, "the rest": 43}, "shares_of_the_highest_filled_state_percent": {"S 3p": 98, "the rest": 2}, "shares_of_the_lowest_empty_state_percent": {"S 3p": 26, "Sn 5s": 20, "the rest": 53}}, "structure": {"cell": {"a": 9.38, "b": 10.741, "c": 15.234, "beta": 105.42}, "sites": [["Na", "4a", 0, 0, 0], ["Na", "4e", 0, 0.0689, 0.25], ["Na", "8f", 0.1004, 0.3565, 0.5742], ["Na", "8f", 0.2237, 0.2287, 0.8631], ["Sn", "8f", 0.159, 0.4118, 0.3644], ["S", "4e", 0, 0.5466, 0.25], ["S", "8f", 0.0408, 0.2294, 0.3966], ["S", "8f", 0.1216, 0.1341, 0.679], ["S", "8f", 0.2029, 0.4376, 0.9845]], "relaxed_in": "r²SCAN", "starting_structure": "a measured one from the Crystallography Open Database"}, "ground_state": {"method": "r²SCAN", "program": "our DFT code", "energy_above_hull_meV_per_atom": 17, "magnetic_order": "none"}, "notes_on_the_results": {"notes": ["Part of Sn 5p lies far down, among the s bands, which pull its lower mark down to −11.4 eV, and can pull its centre too, which comes out at −5.06 eV, so neither is given as a value.", "The rest of the states lies in shells that aren't named, such as most elements' outer s, or in no orbital, as between the atoms. At the conduction-band bottom it is so large that the named shells are a poor description. Most metals' empty p shells aren't projected on, so their neighbours' counts and shares take in part of that weight."]}, "run_times": {"this_property": ["Our DFT code, r²SCAN single point with density of states (30 atoms, 48 k-points, 256-point k-mesh for the density of states): 3.1 min on 16 vCPUs (Intel Xeon)."]}}